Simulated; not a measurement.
{"formula": "In2Si1.5Ge0.5O7", "space_group": "C2/m", "property": "random alloy", "of": {"alloy": "In2(Si1-xGex)2O7", "x": 0.25}, "method": {"name": "r²SCAN on a special quasirandom cell of 110 atoms, at 0 K and without the entropy of mixing; the gap is HSE06's without spin–orbit coupling, self-consistent on one k-point, plus what a dense mesh adds in the end members, and with degenerate band edges averaged", "program": "The DFT code, and icet 4.0 for the arrangement", "known_error": "In our tests on crystals other than halides to which it gave 4 to 6 eV, HSE06 missed 14 measured band gaps by 0.4 eV on average, nearly always too narrow, and 28 edges of absorption by as much, either way; in 15 alloys, mostly of tetrahedral semiconductors, its bowing was 0.2 eV off on average."}, "notes": ["In our tests two codes' mixing energies differed by up to 1.3 meV per atom, which here would be 0.04 eV in the interaction parameter.", "The distances are means over each shared site's 4 nearest atoms.", "Coordinates of k are in the reciprocal axes of the conventional cell."], "structure": {"cell": {"a": 6.662, "b": 8.68, "c": 4.77, "beta": 102.79}, "sites": [["In", "4g", 0, 0.3076, 0], [{"Si": 0.75, "Ge": 0.25}, "4i", 0.2233, 0, 0.4093], ["O", "2c", 0, 0, 0.5], ["O", "4i", 0.3939, 0, 0.7198], ["O", "8j", 0.2362, 0.1581, 0.217]], "relaxed_in": "r²SCAN", "starting_structure": "one between the relaxed In2Si2O7 and In2Ge2O7, both begun in the structure of In2Si2O7, which is a measured one from the Crystallography Open Database"}, "values": {"band_gap_eV": 4.48, "band_gap_with_spin_orbit_eV": 4.48, "gap_type": "indirect", "valence_top_at": "zone-boundary point k = (0, 0, 0.5)", "conduction_bottom_at": "Γ", "least_direct_gap_eV": 4.53, "bowing_at_this_x_eV": 0.16, "end_members_gaps_in_this_structure_eV": {"In2Si2O7": 4.72, "In2Ge2O7": 3.86}, "mixing_energy_meV_per_atom": 3.0, "interaction_parameter_eV_per_shared_site": 0.089, "formation_energy_eV_per_atom": -2.339, "density_g_per_cm3": 5.19, "volume_Å3_per_atom": 12.23, "volume_above_vegards_law_percent": 0.0, "mean_nearest_neighbour_distances_Å": {"Si–O": 1.63, "Ge–O": 1.74}}, "ground_state": {"method": "r²SCAN", "program": "dft", "energy_above_hull_meV_per_atom": 3}, "notes_on_the_results": {"notes": ["The structure is the supercell's average, in In2Si2O7's symmetry, and the atoms lie up to 0.19 Å from its sites. A learned potential took the relaxation's first steps, and DFT finished it.", "The formation energy is relative to tetragonal In, diamond Ge, diamond Si and O₂ molecules.", "The In₂Ge₂O₇ on the hull lies 4 meV per atom below a measured form, which is in space group C2/m (COD 8100988)."]}, "run_times": {"this_property": ["r²SCAN single point, 2 runs (11 atoms): 6 s (80 k-points, spin-polarised) and 20 s (288 k-points) on 4 vCPUs (AMD EPYC).", "r²SCAN relaxation (11 atoms, 80 k-points, 5 steps): 11 s on 4 vCPUs (Intel Xeon 6975P-C).", "r²SCAN single point with band energies (11 atoms, 80 k-points, bands at 148 k-points): 3 s on 16 vCPUs (AMD EPYC).", "r²SCAN single point with band energies (11 atoms, 80 k-points, bands at 30 k-points): 8 s on 4 vCPUs (AMD EPYC).", "The learned potential PET-MAD, first guess at the structure, which DFT may not use (11 atoms): 15 s on 4 vCPUs (AMD EPYC).", "r²SCAN single point, 4 runs (11 atoms): from 8 s (80 k-points) to 13 s (288 k-points) on 4 vCPUs (Intel Xeon), summing to 40 s.", "r²SCAN relaxation (11 atoms, 75 k-points, 5 steps): 10 s on 4 vCPUs (Intel Xeon).", "r²SCAN relaxation (110 atoms, 2×2×2 k-mesh, 5 steps): 46 s on 16 vCPUs (Intel Xeon).", "r²SCAN single point with band energies, 4 runs (11 atoms): from 4 s (10 k-points, bands at 6 k-points) to 13 s (75 k-points, bands at 114 k-points) on 4 vCPUs (Intel Xeon), summing to 27 s.", "r²SCAN single point with band energies (110 atoms, 1 k-point, bands at 7 k-points): 27 s on 16 vCPUs (Intel Xeon).", "The learned potential PET-MAD, relaxations of the shaken end members, with the choice of their supercell (110 atoms): 2.0 min on 4 vCPUs (Intel Xeon).", "HSE06 single point with band energies, 4 runs (11 atoms, bands at 6 k-points): from 6 s (48 k-points) to 19 s (75 k-points) on 16 vCPUs, summing to 56 s.", "icet and the learned potential PET-MAD, search for a special quasirandom structure, and its relaxation to start DFT from (110 atoms): 41 s on 4 vCPUs (Intel Xeon).", "r²SCAN+SOC single point with band energies, 2 runs (11 atoms, 10 k-points, bands at 6 k-points): 10 to 11 s each on 4 vCPUs (Intel Xeon).", "HSE06 single point with unfolded bands (110 atoms, 1 k-point, bands at 6 k-points): 25 min on 16 vCPUs (Intel Xeon).", "Together these used 7.7 vCPU-hours.", "Its runs, timed or not, include those on its pure end members."]}}